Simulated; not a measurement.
{"formula": "KY(CO3)2", "space_group": "C2/c", "property": "relaxed structure and formation energy", "method": {"name": "r²SCAN", "program": "dft", "known_error": "On oxides and halides in our tests, it missed measured formation enthalpies by 0.07 eV per atom and volumes by 1% on average. Its competing phases and elements may have used any of our builds. Put on one zero, their energies agreed within 0.13 meV per atom in nine of ten, but about one magnetic run in fifty ended in another state."}, "notes": ["A learned potential took the relaxation's first steps, and DFT finished it. No distortion of lower symmetry was looked for, except any that an order of spins or orbitals brings, so the crystal may be unstable against one.", "The hull is built from a list of measured and predicted phases of these elements, in the same method. Most of those were relaxed by a learned potential and then loosely by DFT, which in a few left the potential's cell as it was.", "In our tests the cohesive energies of 22 transition metals missed by 0.4 eV per atom on average, and a compound carries its elements' errors in proportion.", "A label such as O1 counts that element's sites, in the structure's order.", "The formation energy is relative to bcc K, hcp Y (ferromagnetic in r²SCAN, unlike the real metal; the moments lower that metal by about 40 meV per Y atom), graphite and O₂ molecules.", "Our list of phases has no other structure of this formula, so none was compared.", "The relaxed crystal is itself among the listed phases, one from the Materials Project.", "The gap in r²SCAN is typically 20 to 30% too narrow, by our tests."], "structure": {"cell": {"a": 8.388, "b": 9.565, "c": 6.908, "beta": 110.18}, "sites": [["K", "4e", 0, 0.1234, 0.25], ["Y", "4e", 0, 0.5945, 0.25], ["C", "8f", 0.2311, 0.3756, 0.2549], ["O", "8f", 0.0848, 0.3826, 0.105], ["O", "8f", 0.1739, 0.2302, 0.7233], ["O", "8f", 0.2317, 0.0212, 0.619]], "relaxed_in": "r²SCAN", "before_relaxation": {"source": "a calculated one from the Materials Project", "space_group": "C2/c", "cell": {"a": 8.596, "b": 9.591, "c": 6.985, "beta": 111.05}, "sites": [["K", "4e", 0, 0.1202, 0.25], ["Y", "4e", 0, 0.5961, 0.25], ["C", "8f", 0.2323, 0.3779, 0.2578], ["O", "8f", 0.0852, 0.3818, 0.1087], ["O", "8f", 0.1694, 0.226, 0.72], ["O", "8f", 0.232, 0.0173, 0.617]]}}, "values": {"formation_energy_eV_per_atom": -2.323, "energy_above_hull_meV_per_atom": 0, "cohesive_energy_eV_per_atom": 6.05, "band_gap_eV": 4.89, "gap_is_direct": true, "least_direct_gap_eV": 4.89, "density_g_per_cm3": 3.17, "volume_Å3_per_atom": 13.0, "magnetic_order": "none", "dimensions_of_bonding": 3, "is_polar": false, "nearest_neighbours_Å": {"C–O": 1.26, "Y–O": 2.27, "K–O": 2.78}, "neighbours": {"K": "10 O at 2.78 to 3.25 Å [2 more O at 3.71 Å]", "Y": "8 O at 2.27 to 2.47 Å", "C": "3 O (1 at 1.26, 1 at 1.28 and 1 at 1.31 Å)", "O1": "1 C at 1.31 Å, 2 Y at 2.32 and 2.47 Å and 1 K at 2.85 Å", "O2": "1 C at 1.26 Å, 1 Y at 2.27 Å and 2 K at 3.02 and 3.25 Å", "O3": "1 C at 1.28 Å, 1 Y at 2.39 Å and 2 K at 2.78 and 2.80 Å"}, "shortest_distances_of_other_pairs_Å": {"K–C": 3.09, "Y–Y": 3.9}, "lowest_mixture_of_other_formulas": [{"formula": "Y2(CO3)3", "space_group": "I2_13", "share_of_atoms": 0.7, "formation_energy_eV_per_atom": -2.433, "structure_is_by_analogy": true}, {"formula": "K2CO3", "space_group": "P2_1/c", "share_of_atoms": 0.3, "formation_energy_eV_per_atom": -1.914, "structure_is_from": "the Materials Project"}], "energy_above_that_mixture_meV_per_atom": -46}, "notes_on_the_results": {"notes": ["Through its 8 O, Y shares edges with 2 Y and 2 C, and corners with 4 C. Through its 3 O, C shares an edge with 1 Y, and corners with 2 Y. That count leaves out K.", "No moments survive from a start with parallel spins.", "The band gap is direct, at the zone-boundary point k = (0, 1, 0). Here k is in the reciprocal axes of the conventional cell."]}, "run_times": {"relaxation_and_ground_state": ["r²SCAN single point (20 atoms, 45 k-points, spin-polarised): 11 s on 4 vCPUs (AMD EPYC).", "r²SCAN single point (20 atoms, 160 k-points): 9 s on 16 vCPUs (AMD EPYC).", "r²SCAN relaxation (20 atoms, 45 k-points, 6 steps): 11 s on 16 vCPUs (AMD EPYC).", "r²SCAN single point with band energies, 2 runs (20 atoms, 45 k-points): 5 s (bands at 28 k-points) and 10 s (bands at 89 k-points) on 16 vCPUs (AMD EPYC).", "r²SCAN single point with band energies (20 atoms, 45 k-points, bands at 33 k-points): 8 s on 4 vCPUs (AMD EPYC).", "Together these used 11 vCPU-minutes."]}}